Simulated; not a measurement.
{"formula": "Mg2Mn(PO4)2", "space_group": "P2_1/c", "property": "shifts of the vibrations at Γ with pressure", "method": {"name": "harmonic modes at Γ, from force constants by displacements in r²SCAN+U, in cells with 2% less and more volume, with the shape and atoms relaxed, in the same magnetic order", "program": "The DFT code, with our own scripts for the modes and their slopes", "known_error": "We haven't tested a magnet's slopes against measurement, but in 14 insulators without moments, half of 62 measured slopes, all under 10 cm⁻¹ per GPa, were met within 0.4."}, "notes": ["A Grüneisen parameter is −d ln ν/d ln V, and a slope is that times the frequency over the bulk modulus, both at zero pressure and 0 K.", "In our tests, two codes' Grüneisen parameters differed by up to 0.15 for lines above 170 cm⁻¹, and mostly by up to 0.4 for those from 90 to 150, and none under 90 was compared. For a line near 90 cm⁻¹ that pressure softens fast, they were −5.9 and −4.4.", "Polar modes are taken at their transverse frequencies.", "The cell's angles change too, so the axes' changes needn't add up to the volume's.", "The remaining notes are on the crystal's structure and ground state.", "In our tests on oxides of divalent Mn or Ni, the gap in r²SCAN with a U was mostly too narrow, by up to 1.8 eV.", "r²SCAN+U can choose the wrong magnetic order, or give one to a crystal that really has none."], "caution": "The crystal's structure or ground state is in some doubt; see the notes after the results.", "structure": {"cell": {"a": 5.095, "b": 8.413, "c": 8.977, "beta": 121.08}, "sites": [["Mg", "4e", 0.0126, 0.1406, 0.6071], ["Mn", "2a", 0, 0, 0], ["P", "4e", 0.3298, 0.6986, 0.2973], ["O", "4e", 0.1704, 0.6372, 0.7379], ["O", "4e", 0.1783, 0.5791, 0.1449], ["O", "4e", 0.2714, 0.6524, 0.4435], ["O", "4e", 0.3277, 0.2067, 0.1371]], "relaxed_in": "r²SCAN+U (U = 1.7 eV on Mn)", "starting_structure": "a calculated one from the Materials Project"}, "values": {"highest_mode_slope_cm-1_per_GPa": 5.6, "highest_mode_gruneisen_parameter": 0.36, "least_gruneisen_parameter_of_modes_from_50_cm-1": -1.5, "modes": [{"frequency_cm-1": 89, "symmetry": "Au", "allowed_in": "infrared", "gruneisen_parameter": -1.5, "slope_cm-1_per_GPa": -1.9, "kinetic_energy_and_motion": "O 49%, Mn 30%"}, {"frequency_cm-1": 111, "symmetry": "Bg", "allowed_in": "Raman", "gruneisen_parameter": 0.2, "slope_cm-1_per_GPa": 0.3, "kinetic_energy_and_motion": "O 55%, Mg 23%, P 22%; shifts PO₄ groups"}, {"frequency_cm-1": 115, "symmetry": "Bu", "allowed_in": "infrared", "gruneisen_parameter": 0.4, "slope_cm-1_per_GPa": 0.7, "kinetic_energy_and_motion": "Mn 48%, O 33%, Mg 17%"}, {"frequency_cm-1": 126, "symmetry": "Ag", "allowed_in": "Raman", "gruneisen_parameter": 1.7, "slope_cm-1_per_GPa": 3.0, "kinetic_energy_and_motion": "O 53%, P 26%, Mg 22%; shifts PO₄ groups"}, {"frequency_cm-1": 140, "symmetry": "Au", "allowed_in": "infrared", "gruneisen_parameter": 2.7, "slope_cm-1_per_GPa": 5.3, "kinetic_energy_and_motion": "Mn 73%, O 17%"}, {"frequency_cm-1": 141, "symmetry": "Bu", "allowed_in": "infrared", "gruneisen_parameter": -0.4, "slope_cm-1_per_GPa": -0.7, "kinetic_energy_and_motion": "O 62%, Mn 29%"}, {"frequency_cm-1": 145, "symmetry": "Ag", "allowed_in": "Raman", "gruneisen_parameter": 1.2, "slope_cm-1_per_GPa": 2.4, "kinetic_energy_and_motion": "O 54%, P 25%, Mg 21%; shifts PO₄ groups"}, {"frequency_cm-1": 161, "symmetry": "Au", "allowed_in": "infrared", "gruneisen_parameter": 1.5, "slope_cm-1_per_GPa": 3.4, "kinetic_energy_and_motion": "Mn 58%, O 24%"}, {"frequency_cm-1": 169, "symmetry": "Ag", "allowed_in": "Raman", "gruneisen_parameter": 0.2, "slope_cm-1_per_GPa": 0.4, "kinetic_energy_and_motion": "O 63%, P 25%; shifts PO₄ groups"}, {"frequency_cm-1": 171, "symmetry": "Bg", "allowed_in": "Raman", "gruneisen_parameter": -0.27, "slope_cm-1_per_GPa": -0.6, "kinetic_energy_and_motion": "O 82%; turns PO₄ groups"}, {"frequency_cm-1": 174, "symmetry": "Ag", "allowed_in": "Raman", "gruneisen_parameter": -0.74, "slope_cm-1_per_GPa": -1.8, "kinetic_energy_and_motion": "O 98%; turns PO₄ groups"}, {"frequency_cm-1": 178, "symmetry": "Bu", "allowed_in": "infrared", "gruneisen_parameter": 0.55, "slope_cm-1_per_GPa": 1.4, "kinetic_energy_and_motion": "O 49%, Mn 34%"}, {"frequency_cm-1": 182, "symmetry": "Bu", "allowed_in": "infrared", "gruneisen_parameter": 2.37, "slope_cm-1_per_GPa": 6.0, "kinetic_energy_and_motion": "O 60%, Mn 37%"}, {"frequency_cm-1": 184, "symmetry": "Au", "allowed_in": "infrared", "gruneisen_parameter": 0.94, "slope_cm-1_per_GPa": 2.4, "kinetic_energy_and_motion": "O 51%, P 30%; shifts PO₄ groups"}, {"frequency_cm-1": 192, "symmetry": "Bg", "allowed_in": "Raman", "gruneisen_parameter": -0.24, "slope_cm-1_per_GPa": -0.6, "kinetic_energy_and_motion": "O 67%, Mg 22%; turns PO₄ groups"}, {"frequency_cm-1": 214, "symmetry": "Ag", "allowed_in": "Raman", "gruneisen_parameter": 0.48, "slope_cm-1_per_GPa": 1.4, "kinetic_energy_and_motion": "O 77%, Mg 21%; turns PO₄ groups"}, {"frequency_cm-1": 223, "symmetry": "Bu", "allowed_in": "infrared", "gruneisen_parameter": 1.3, "slope_cm-1_per_GPa": 4.0, "kinetic_energy_and_motion": "Mn 49%, O 41%"}, {"frequency_cm-1": 224, "symmetry": "Au", "allowed_in": "infrared", "gruneisen_parameter": -0.1, "slope_cm-1_per_GPa": -0.3, "kinetic_energy_and_motion": "O 83%; turns PO₄ groups"}, {"frequency_cm-1": 229, "symmetry": "Bg", "allowed_in": "Raman", "gruneisen_parameter": 0.94, "slope_cm-1_per_GPa": 3.0, "kinetic_energy_and_motion": "O 76%"}, {"frequency_cm-1": 234, "symmetry": "Au", "allowed_in": "infrared", "gruneisen_parameter": 0.13, "slope_cm-1_per_GPa": 0.4, "kinetic_energy_and_motion": "O 52%, Mn 32%"}, {"frequency_cm-1": 251, "symmetry": "Bg", "allowed_in": "Raman", "gruneisen_parameter": 0.9, "slope_cm-1_per_GPa": 3.2, "kinetic_energy_and_motion": "O 61%, Mg 20%, P 20%; shifts PO₄ groups"}, {"frequency_cm-1": 254, "symmetry": "Au", "allowed_in": "infrared", "gruneisen_parameter": 1.09, "slope_cm-1_per_GPa": 3.9, "kinetic_energy_and_motion": "O 70%, Mn 17%; turns PO₄ groups"}, {"frequency_cm-1": 255, "symmetry": "Bu", "allowed_in": "infrared", "gruneisen_parameter": 0.87, "slope_cm-1_per_GPa": 3.1, "kinetic_energy_and_motion": "O 36%, Mn 36%, Mg 17%"}, {"frequency_cm-1": 261, "symmetry": "Bg", "allowed_in": "Raman", "gruneisen_parameter": 1.42, "slope_cm-1_per_GPa": 5.2, "kinetic_energy_and_motion": "O 67%, Mg 21%"}, {"frequency_cm-1": 265, "symmetry": "Ag", "allowed_in": "Raman", "gruneisen_parameter": 1.73, "slope_cm-1_per_GPa": 6.4, "kinetic_energy_and_motion": "O 82%, Mg 15%; turns PO₄ groups"}, {"frequency_cm-1": 277, "symmetry": "Au", "allowed_in": "infrared", "gruneisen_parameter": 1.23, "slope_cm-1_per_GPa": 4.8, "kinetic_energy_and_motion": "Mn 46%, O 40%"}, {"frequency_cm-1": 298, "symmetry": "Au", "allowed_in": "infrared", "gruneisen_parameter": 0.67, "slope_cm-1_per_GPa": 2.8, "kinetic_energy_and_motion": "Mg 61%, O 35%"}, {"frequency_cm-1": 298, "symmetry": "Bu", "allowed_in": "infrared", "gruneisen_parameter": 0.9, "slope_cm-1_per_GPa": 3.8, "kinetic_energy_and_motion": "O 75%; turns PO₄ groups"}, {"frequency_cm-1": 304, "symmetry": "Ag", "allowed_in": "Raman", "gruneisen_parameter": 0.71, "slope_cm-1_per_GPa": 3.0, "kinetic_energy_and_motion": "O 49%, Mg 47%"}, {"frequency_cm-1": 334, "symmetry": "Bu", "allowed_in": "infrared", "gruneisen_parameter": 0.53, "slope_cm-1_per_GPa": 2.5, "kinetic_energy_and_motion": "O 49%, Mg 47%"}, {"frequency_cm-1": 338, "symmetry": "Bg", "allowed_in": "Raman", "gruneisen_parameter": 1.13, "slope_cm-1_per_GPa": 5.3, "kinetic_energy_and_motion": "O 69%, Mg 27%; stretches Mg–O"}, {"frequency_cm-1": 353, "symmetry": "Bg", "allowed_in": "Raman", "gruneisen_parameter": 0.56, "slope_cm-1_per_GPa": 2.8, "kinetic_energy_and_motion": "O 47%, Mg 42%"}, {"frequency_cm-1": 355, "symmetry": "Au", "allowed_in": "infrared", "gruneisen_parameter": 0.87, "slope_cm-1_per_GPa": 4.3, "kinetic_energy_and_motion": "O 56%, Mg 39%"}, {"frequency_cm-1": 355, "symmetry": "Bu", "allowed_in": "infrared", "gruneisen_parameter": 1.23, "slope_cm-1_per_GPa": 6.1, "kinetic_energy_and_motion": "Mg 56%, O 31%"}, {"frequency_cm-1": 361, "symmetry": "Ag", "allowed_in": "Raman", "gruneisen_parameter": 1.11, "slope_cm-1_per_GPa": 5.6, "kinetic_energy_and_motion": "Mg 55%, O 37%"}, {"frequency_cm-1": 378, "symmetry": "Au", "allowed_in": "infrared", "gruneisen_parameter": 1.02, "slope_cm-1_per_GPa": 5.4, "kinetic_energy_and_motion": "Mg 53%, O 39%; stretches Mg–O"}, {"frequency_cm-1": 386, "symmetry": "Bu", "allowed_in": "infrared", "gruneisen_parameter": 0.75, "slope_cm-1_per_GPa": 4.0, "kinetic_energy_and_motion": "Mg 55%, O 39%"}, {"frequency_cm-1": 414, "symmetry": "Ag", "allowed_in": "Raman", "gruneisen_parameter": 0.69, "slope_cm-1_per_GPa": 4.0, "kinetic_energy_and_motion": "O 49%, Mg 47%"}, {"frequency_cm-1": 415, "symmetry": "Bg", "allowed_in": "Raman", "gruneisen_parameter": 0.75, "slope_cm-1_per_GPa": 4.3, "kinetic_energy_and_motion": "Mg 68%, O 28%"}, {"frequency_cm-1": 448, "symmetry": "Bg", "allowed_in": "Raman", "gruneisen_parameter": 0.65, "slope_cm-1_per_GPa": 4.0, "kinetic_energy_and_motion": "O 69%, Mg 26%; bends PO₄ groups"}, {"frequency_cm-1": 460, "symmetry": "Ag", "allowed_in": "Raman", "gruneisen_parameter": 0.86, "slope_cm-1_per_GPa": 5.5, "kinetic_energy_and_motion": "O 80%, Mg 19%; bends PO₄ groups"}, {"frequency_cm-1": 460, "symmetry": "Bu", "allowed_in": "infrared", "gruneisen_parameter": 0.58, "slope_cm-1_per_GPa": 3.7, "kinetic_energy_and_motion": "O 72%, Mg 17%; bends PO₄ groups"}, {"frequency_cm-1": 463, "symmetry": "Au", "allowed_in": "infrared", "gruneisen_parameter": 0.31, "slope_cm-1_per_GPa": 2.0, "kinetic_energy_and_motion": "O 81%; bends PO₄ groups"}, {"frequency_cm-1": 489, "symmetry": "Ag", "allowed_in": "Raman", "gruneisen_parameter": 1.21, "slope_cm-1_per_GPa": 8.3, "kinetic_energy_and_motion": "O 74%, Mg 24%; bends PO₄ groups"}, {"frequency_cm-1": 503, "symmetry": "Bg", "allowed_in": "Raman", "gruneisen_parameter": 1.25, "slope_cm-1_per_GPa": 8.8, "kinetic_energy_and_motion": "O 81%, Mg 16%; bends PO₄ groups"}, {"frequency_cm-1": 504, "symmetry": "Au", "allowed_in": "infrared", "gruneisen_parameter": 1.46, "slope_cm-1_per_GPa": 10.3, "kinetic_energy_and_motion": "O 73%, Mg 25%; bends PO₄ groups"}, {"frequency_cm-1": 509, "symmetry": "Bu", "allowed_in": "infrared", "gruneisen_parameter": 1.02, "slope_cm-1_per_GPa": 7.2, "kinetic_energy_and_motion": "O 79%, Mg 19%; bends PO₄ groups"}, {"frequency_cm-1": 563, "symmetry": "Bu", "allowed_in": "infrared", "gruneisen_parameter": 0.29, "slope_cm-1_per_GPa": 2.2, "kinetic_energy_and_motion": "O 64%, P 31%; bends PO₄ groups"}, {"frequency_cm-1": 566, "symmetry": "Ag", "allowed_in": "Raman", "gruneisen_parameter": 0.33, "slope_cm-1_per_GPa": 2.6, "kinetic_energy_and_motion": "O 61%, P 31%; bends PO₄ groups"}, {"frequency_cm-1": 570, "symmetry": "Bg", "allowed_in": "Raman", "gruneisen_parameter": 0.39, "slope_cm-1_per_GPa": 3.1, "kinetic_energy_and_motion": "O 69%, P 25%; bends PO₄ groups"}, {"frequency_cm-1": 571, "symmetry": "Au", "allowed_in": "infrared", "gruneisen_parameter": 0.38, "slope_cm-1_per_GPa": 3.0, "kinetic_energy_and_motion": "O 70%, P 23%; bends PO₄ groups"}, {"frequency_cm-1": 602, "symmetry": "Ag", "allowed_in": "Raman", "gruneisen_parameter": 0.41, "slope_cm-1_per_GPa": 3.4, "kinetic_energy_and_motion": "O 76%, P 18%; bends PO₄ groups"}, {"frequency_cm-1": 604, "symmetry": "Au", "allowed_in": "infrared", "gruneisen_parameter": 0.29, "slope_cm-1_per_GPa": 2.5, "kinetic_energy_and_motion": "O 68%, P 21%; bends PO₄ groups"}, {"frequency_cm-1": 607, "symmetry": "Bg", "allowed_in": "Raman", "gruneisen_parameter": 0.34, "slope_cm-1_per_GPa": 2.9, "kinetic_energy_and_motion": "O 82%; bends PO₄ groups"}, {"frequency_cm-1": 607, "symmetry": "Bu", "allowed_in": "infrared", "gruneisen_parameter": 0.47, "slope_cm-1_per_GPa": 4.0, "kinetic_energy_and_motion": "O 77%, P 17%; bends PO₄ groups"}, {"frequency_cm-1": 632, "symmetry": "Ag", "allowed_in": "Raman", "gruneisen_parameter": 0.3, "slope_cm-1_per_GPa": 2.6, "kinetic_energy_and_motion": "O 67%, P 30%; bends PO₄ groups"}, {"frequency_cm-1": 635, "symmetry": "Bu", "allowed_in": "infrared", "gruneisen_parameter": 0.3, "slope_cm-1_per_GPa": 2.7, "kinetic_energy_and_motion": "O 72%, P 23%; bends PO₄ groups"}, {"frequency_cm-1": 646, "symmetry": "Bg", "allowed_in": "Raman", "gruneisen_parameter": 0.35, "slope_cm-1_per_GPa": 3.1, "kinetic_energy_and_motion": "O 75%, P 21%; bends PO₄ groups"}, {"frequency_cm-1": 651, "symmetry": "Au", "allowed_in": "infrared", "gruneisen_parameter": 0.34, "slope_cm-1_per_GPa": 3.1, "kinetic_energy_and_motion": "O 74%, P 20%; bends PO₄ groups"}, {"frequency_cm-1": 966, "symmetry": "Au", "allowed_in": "infrared", "gruneisen_parameter": 0.3, "slope_cm-1_per_GPa": 4.1, "kinetic_energy_and_motion": "O 89%; stretches P–O"}, {"frequency_cm-1": 971, "symmetry": "Ag", "allowed_in": "Raman", "gruneisen_parameter": 0.29, "slope_cm-1_per_GPa": 4.0, "kinetic_energy_and_motion": "O 81%, P 19%; stretches P–O"}, {"frequency_cm-1": 976, "symmetry": "Bu", "allowed_in": "infrared", "gruneisen_parameter": 0.33, "slope_cm-1_per_GPa": 4.5, "kinetic_energy_and_motion": "O 92%; stretches P–O"}, {"frequency_cm-1": 982, "symmetry": "Bg", "allowed_in": "Raman", "gruneisen_parameter": 0.31, "slope_cm-1_per_GPa": 4.3, "kinetic_energy_and_motion": "O 96%; stretches P–O symmetrically"}, {"frequency_cm-1": 1000, "symmetry": "Au", "allowed_in": "infrared", "gruneisen_parameter": 0.43, "slope_cm-1_per_GPa": 6.1, "kinetic_energy_and_motion": "O 64%, P 36%; stretches P–O antisymmetrically"}, {"frequency_cm-1": 1001, "symmetry": "Ag", "allowed_in": "Raman", "gruneisen_parameter": 0.34, "slope_cm-1_per_GPa": 4.7, "kinetic_energy_and_motion": "O 75%, P 25%; stretches P–O"}, {"frequency_cm-1": 1010, "symmetry": "Bu", "allowed_in": "infrared", "gruneisen_parameter": 0.26, "slope_cm-1_per_GPa": 3.6, "kinetic_energy_and_motion": "O 63%, P 36%; stretches P–O antisymmetrically"}, {"frequency_cm-1": 1037, "symmetry": "Bu", "allowed_in": "infrared", "gruneisen_parameter": 0.46, "slope_cm-1_per_GPa": 6.7, "kinetic_energy_and_motion": "O 59%, P 41%; stretches P–O antisymmetrically"}, {"frequency_cm-1": 1055, "symmetry": "Au", "allowed_in": "infrared", "gruneisen_parameter": 0.35, "slope_cm-1_per_GPa": 5.2, "kinetic_energy_and_motion": "O 60%, P 39%; stretches P–O antisymmetrically"}, {"frequency_cm-1": 1066, "symmetry": "Ag", "allowed_in": "Raman", "gruneisen_parameter": 0.4, "slope_cm-1_per_GPa": 5.9, "kinetic_energy_and_motion": "O 62%, P 38%; stretches P–O antisymmetrically"}, {"frequency_cm-1": 1069, "symmetry": "Bg", "allowed_in": "Raman", "gruneisen_parameter": 0.4, "slope_cm-1_per_GPa": 6.0, "kinetic_energy_and_motion": "O 57%, P 43%; stretches P–O antisymmetrically"}, {"frequency_cm-1": 1073, "symmetry": "Bu", "allowed_in": "infrared", "gruneisen_parameter": 0.39, "slope_cm-1_per_GPa": 5.9, "kinetic_energy_and_motion": "O 60%, P 40%; stretches P–O antisymmetrically"}, {"frequency_cm-1": 1074, "symmetry": "Ag", "allowed_in": "Raman", "gruneisen_parameter": 0.41, "slope_cm-1_per_GPa": 6.2, "kinetic_energy_and_motion": "O 62%, P 37%; stretches P–O antisymmetrically"}, {"frequency_cm-1": 1082, "symmetry": "Au", "allowed_in": "infrared", "gruneisen_parameter": 0.39, "slope_cm-1_per_GPa": 6.0, "kinetic_energy_and_motion": "O 59%, P 41%; stretches P–O antisymmetrically"}, {"frequency_cm-1": 1095, "symmetry": "Bg", "allowed_in": "Raman", "gruneisen_parameter": 0.35, "slope_cm-1_per_GPa": 5.3, "kinetic_energy_and_motion": "O 60%, P 40%; stretches P–O antisymmetrically"}, {"frequency_cm-1": 1130, "symmetry": "Bg", "allowed_in": "Raman", "gruneisen_parameter": 0.36, "slope_cm-1_per_GPa": 5.6, "kinetic_energy_and_motion": "O 61%, P 39%; stretches P–O antisymmetrically"}], "bulk_modulus_GPa": 72, "percent_change_of_axes_for_1_percent_of_volume": {"a": 0.14, "b": 0.33, "c": 0.28}}, "ground_state": {"method": "r²SCAN+U", "program": "dft", "energy_above_hull_meV_per_atom": 4, "magnetic_order": "antiferromagnetic"}, "notes_on_the_results": {"notes": ["A separate calculation of its harmonic spectrum, by frozen waves, found no imaginary mode at its own wavevectors.", "The remaining notes are on the crystal's structure and ground state.", "In rougher runs, whose k-points may differ, another magnetic order lies only 1.5 meV per Mn above the one that is given, and has a gap in r²SCAN+U that is about 0.3 eV narrower."]}, "run_times": {"this_property": ["r²SCAN+U relaxation in a fixed cell, 7 runs (26 atoms, 144 k-points, spin-polarised): from 53 s (2 steps) to 1.8 min (5 steps) on 16 vCPUs (AMD EPYC), summing to 8.9 min.", "r²SCAN+U finite-difference Γ-point phonons with their ground state, 3 runs (26 atoms, 36 k-points, spin-polarised): 12 to 14 min each on 16 vCPUs (AMD EPYC), summing to 39 min.", "Together these used 13 vCPU-hours."]}}